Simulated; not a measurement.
{"material": "TiAl on SiGe(001)", "family": "metallic compounds on silicon and germanium", "design": {"semiconductor": "SiGe", "face": "(001)", "contact": "TiAl"}, "name": "TiAl on SiGe(001)", "semiconductor": "SiGe", "semiconductor_face": "(001)", "contact": "TiAl", "contact_structure": "L1₀", "contact_space_group": "P4/mmm", "spin": "none, so any magnetic order is left out", "terminating_element": null, "segregated_element": null, "method": "Periodic cells of alternating semiconductor and contact, each with two interfaces and its own orientation of the contact, which takes the strain. The learned potential PET-MAD chose each cell's endings and arrangement. Our DFT code then relaxed all but the semiconductor's middle in r²SCAN (PAW, 480 eV). A barrier joins r²SCAN's Fermi level to the bulk's HSE06 band edges through the electrostatic potential in that middle, with spin–orbit coupling in the valence edge. It and the interface energy are means of the cell's two interfaces. The interface energy is against the bulk semiconductor and the strained contact, whose strain energy is the learned potential's, at the chemical potentials given, which are in the middle of any range that is left free, and against the pure element for any added atoms. That with no reservoir has each cell at the potentials that favour it least, of those that the two crystals allow. A relaxation has settled once its forces are under 0.12 eV/Å and the next step promises under 0.03 eV, or once they are under 0.35 eV/Å and two steps have gained under 0.03 eV.", "check_against_measurements": {"summary": "This method failed its comparison with measurements on such contacts. Against published barriers of 12 compound contacts on Si and Ge, half of them sputtered nitrides and most with one reading, it was 0.30 eV off (root mean square). The difference between two contacts was 0.36 eV off, which is worse than the 0.26 eV of predicting none, and had the right sign in only 7 of 18 pairs that differ by 0.2 eV or more. Three of the nitrides, including the worst miss, had an amorphous layer at the interface, which the calculation lacks, but it fails without them too. SiGe and interface energies are unchecked. So these values are this method's, and aren't known to be a real contact's.", "properties": {}}, "notes": ["every interface is clean and at 0 K; the search lets the outer 3 to 4 Å of each crystal mix, which for a reactive metal can take up most or all of the contact, as that may be only 11 Å thick", "the search is short and can miss the lowest arrangement, and the barriers have no image lowering or band bending", "the k-mesh is shifted to leave out the zone's centre, so states at a band's very edge aren't sampled; a negative barrier means that the Fermi level lies in the band, and its size is rough", "VASP supplied the band edges' small steps from the k-mesh to the true extrema, and the spin–orbit shift", "SiGe is an ordered crystal, which stands for the alloy with equal parts"], "caution": "Some of these results are doubtful; see the notes after them.", "electron_barrier_eV": 0.49, "hole_barrier_eV": 0.54, "hse06_band_gap_eV": 1.03, "interface_energy_J_per_m2": 0.45, "interface_energy_with_no_reservoir_J_per_m2": 0.97, "values_are": "means over the cells", "cells_without_a_result": 0, "barrier_standard_error_eV": 0.12, "barrier_standard_error_is": "from the difference between a cell's two interfaces", "chemical_potentials_against_the_elements_eV": {"Si": 0.01, "Ge": 0.01, "Ti": -0.45, "Al": -0.45}, "cells": [{"contact_face": "(110)", "contact_strains_percent": [2.3, -1.4], "area_angstrom2": 46.1, "formula": "Al16Ge26Si23Ti23", "electron_barrier_eV": 0.52, "hole_barrier_eV": 0.51, "interface_energy_J_per_m2": 0.4, "rough_electron_barriers_at_the_semiconductors_upper_and_lower_faces_from_the_field_in_its_middle_eV": [0.84, 0.2], "depth_of_the_deepest_atom_whose_bonding_differs_from_the_bulks_angstrom": 5.6, "k_mesh": [6, 4, 1], "largest_force_eV_per_angstrom": 0.057, "relaxation_settled": true, "thickest_mixed_layer_angstrom": 1.8, "contact_atoms": 39, "contact_atoms_over_3.6_angstrom_from_the_semiconductors": 20, "structure_from_the_learned_potential": {"lattice_angstrom": [[3.921, 3.921, 0.0], [-7.841, 3.921, 0.0], [3.951, -0.892, 35.417]], "species": ["Ti", "Ti", "Ti", "Ti", "Al", "Al", "Al", "Al", "Ti", "Ti", "Ti", "Ti", "Si", "Si", "Ge", "Ge", "Ge", "Ti", "Ge", "Ge", "Si", "Si", "Si", "Ge", "Ge", "Ge", "Si", "Si", "Si", "Ge", "Ge", "Ge", "Si", "Si", "Si", "Ge", "Ge", "Ge", "Si", "Si", "Si", "Ge", "Ge", "Ge", "Si", "Si", "Si", "Ge", "Ge", "Ge", "Si", "Si", "Si", "Ge", "Ge", "Ge", "Si", "Si", "Ti", "Ti", "Ge", "Ge", "Ge", "Si", "Ti", "Ti", "Ti", "Ti", "Al", "Al", "Al", "Al", "Ti", "Ti", "Ti", "Ti", "Al", "Al", "Al", "Al", "Ti", "Ti", "Ti", "Ti", "Al", "Al", "Al", "Al"], "cartesian_positions_angstrom": [[-2.789, 7.208, -13.547], [0.162, 4.261, -13.563], [-4.739, 5.237, -13.543], [-1.802, 2.304, -13.535], [-2.287, 4.761, -12.207], [0.652, 1.82, -12.203], [-4.258, 2.798, -12.198], [2.623, 3.772, -12.19], [0.228, 4.266, -10.722], [-2.773, 7.241, -10.639], [-4.714, 5.221, -10.642], [-1.855, 2.383, -10.593], [-4.252, 2.683, -9.683], [2.692, 3.864, -9.629], [0.521, 1.838, -9.616], [-2.16, 4.89, -9.586], [-5.655, 4.082, -8.052], [-3.796, 6.132, -7.813], [-1.986, 3.335, -7.692], [1.653, 3.036, -7.597], [-3.897, 3.882, -6.327], [0.058, 0.06, -6.23], [-0.093, 3.904, -6.272], [-3.921, 5.881, -4.852], [0.0, 1.96, -4.852], [-3.921, 1.96, -4.852], [-1.96, 1.96, -3.465], [-1.96, 5.881, -3.465], [1.96, 1.96, -3.465], [-1.96, 3.921, -2.079], [-5.881, 3.921, -2.079], [1.96, 3.921, -2.079], [0.0, 0.0, -0.693], [0.0, 3.921, -0.693], [-3.921, 3.921, -0.693], [0.0, 1.96, 0.693], [-3.921, 1.96, 0.693], [-3.921, 5.881, 0.693], [-1.96, 5.881, 2.079], [1.96, 1.96, 2.079], [-1.96, 1.96, 2.079], [-5.881, 3.921, 3.465], [1.96, 3.921, 3.465], [-1.96, 3.921, 3.465], [0.0, 3.921, 4.852], [-3.921, 3.921, 4.852], [0.0, 0.0, 4.852], [-3.919, 1.957, 6.238], [-3.95, 5.887, 6.25], [0.022, 1.954, 6.239], [-1.934, 1.919, 7.596], [-1.982, 5.793, 7.61], [1.949, 2.048, 7.702], [-5.938, 3.877, 8.923], [-1.786, 3.829, 8.994], [1.8, 4.017, 9.169], [-3.859, 3.398, 10.21], [3.878, 3.867, 10.478], [-0.198, 4.66, 10.864], [-5.595, 5.631, 10.927], [-0.225, 2.051, 12.084], [-3.245, 4.825, 12.196], [-5.229, 2.852, 12.293], [1.627, 3.834, 12.412], [-3.769, 7.353, 13.194], [-2.708, 2.35, 13.364], [-0.79, 4.369, 13.527], [-5.678, 5.359, 13.567], [-0.293, 1.906, 14.899], [-3.235, 4.846, 14.909], [-5.195, 2.89, 14.928], [1.666, 3.87, 14.947], [-3.73, 7.299, 16.222], [-2.735, 2.387, 16.247], [-0.805, 4.366, 16.297], [-5.68, 5.323, 16.307], [-5.201, 2.883, 17.685], [-0.3, 1.899, 17.673], [-3.242, 4.846, 17.679], [1.664, 3.865, 17.685], [-2.749, 2.39, 19.068], [-5.691, 5.329, 19.085], [-0.792, 4.351, 19.08], [-3.732, 7.292, 19.058], [-5.201, 2.881, 20.467], [-0.302, 1.9, 20.464], [-3.242, 4.842, 20.464], [1.66, 3.863, 20.463]]}, "structure_relaxed_in_r2scan": {"lattice_angstrom": [[3.921, 3.921, 0.0], [-7.841, 3.921, 0.0], [4.009, -0.843, 35.392]], "species": ["Ti", "Ti", "Ti", "Ti", "Al", "Al", "Al", "Al", "Ti", "Ti", "Ti", "Ti", "Si", "Si", "Ge", "Ge", "Ge", "Ti", "Ge", "Ge", "Si", "Si", "Si", "Ge", "Ge", "Ge", "Si", "Si", "Si", "Ge", "Ge", "Ge", "Si", "Si", "Si", "Ge", "Ge", "Ge", "Si", "Si", "Si", "Ge", "Ge", "Ge", "Si", "Si", "Si", "Ge", "Ge", "Ge", "Si", "Si", "Si", "Ge", "Ge", "Ge", "Si", "Si", "Ti", "Ti", "Ge", "Ge", "Ge", "Si", "Ti", "Ti", "Ti", "Ti", "Al", "Al", "Al", "Al", "Ti", "Ti", "Ti", "Ti", "Al", "Al", "Al", "Al", "Ti", "Ti", "Ti", "Ti", "Al", "Al", "Al", "Al"], "cartesian_positions_angstrom": [[-2.859, 7.149, -13.518], [0.09, 4.204, -13.569], [-4.79, 5.174, -13.502], [-1.88, 2.255, -13.469], [-2.371, 4.678, -12.164], [0.584, 1.753, -12.201], [-4.332, 2.73, -12.172], [2.55, 3.718, -12.186], [0.074, 4.221, -10.772], [-2.898, 7.179, -10.584], [-4.786, 5.119, -10.571], [-1.904, 2.243, -10.48], [-4.345, 2.619, -9.659], [2.438, 3.606, -9.636], [0.58, 1.842, -9.647], [-2.284, 4.755, -9.515], [-5.782, 4.076, -8.026], [-3.962, 6.117, -7.906], [-1.916, 3.19, -7.568], [2.052, 4.382, -7.409], [-3.907, 3.854, -6.342], [0.22, 0.062, -6.197], [-0.0, 3.908, -6.277], [-3.921, 5.881, -4.852], [0.0, 1.96, -4.852], [-3.921, 1.96, -4.852], [-1.96, 1.96, -3.465], [-1.96, 5.881, -3.465], [1.96, 1.96, -3.465], [-1.96, 3.921, -2.079], [-5.881, 3.921, -2.079], [1.96, 3.921, -2.079], [0.0, 0.0, -0.693], [0.0, 3.921, -0.693], [-3.921, 3.921, -0.693], [0.0, 1.96, 0.693], [-3.921, 1.96, 0.693], [-3.921, 5.881, 0.693], [-1.96, 5.881, 2.079], [1.96, 1.96, 2.079], [-1.96, 1.96, 2.079], [-5.881, 3.921, 3.465], [1.96, 3.921, 3.465], [-1.96, 3.921, 3.465], [0.0, 3.921, 4.852], [-3.921, 3.921, 4.852], [0.0, 0.0, 4.852], [-3.911, 1.961, 6.241], [-3.949, 5.892, 6.245], [0.027, 1.957, 6.223], [-1.917, 1.935, 7.584], [-1.98, 5.808, 7.601], [1.948, 2.041, 7.679], [-5.922, 3.892, 8.934], [-1.788, 3.848, 8.974], [1.774, 4.024, 9.15], [-3.833, 3.372, 10.217], [3.875, 3.905, 10.477], [-0.209, 4.651, 10.857], [-5.568, 5.574, 11.0], [-0.234, 2.04, 12.118], [-3.23, 4.826, 12.232], [-5.221, 2.854, 12.323], [1.621, 3.817, 12.389], [-3.777, 7.335, 13.158], [-2.694, 2.335, 13.347], [-0.783, 4.36, 13.562], [-5.685, 5.338, 13.613], [-0.306, 1.879, 14.907], [-3.246, 4.826, 14.935], [-5.212, 2.874, 14.95], [1.657, 3.853, 14.937], [-3.755, 7.28, 16.203], [-2.747, 2.357, 16.234], [-0.825, 4.346, 16.309], [-5.699, 5.301, 16.339], [-5.215, 2.86, 17.695], [-0.316, 1.876, 17.681], [-3.257, 4.821, 17.684], [1.646, 3.844, 17.69], [-2.763, 2.367, 19.069], [-5.711, 5.311, 19.119], [-0.814, 4.332, 19.086], [-3.75, 7.273, 19.06], [-5.208, 2.864, 20.468], [-0.319, 1.888, 20.465], [-3.251, 4.823, 20.465], [1.643, 3.849, 20.468]]}}, {"contact_face": "(001)", "contact_strains_percent": [-1.4, -1.4], "area_angstrom2": 76.9, "formula": "Al30Ge40Si43Ti42", "electron_barrier_eV": 0.66, "hole_barrier_eV": 0.38, "interface_energy_J_per_m2": 0.44, "depth_of_the_deepest_atom_whose_bonding_differs_from_the_bulks_angstrom": 4.1, "k_mesh": [4, 4, 1], "largest_force_eV_per_angstrom": 0.106, "relaxation_settled": true, "thickest_mixed_layer_angstrom": 0.9, "contact_atoms": 72, "contact_atoms_over_3.6_angstrom_from_the_semiconductors": 50, "structure_from_the_learned_potential": {"lattice_angstrom": [[3.921, 7.841, 0.0], [-7.841, 3.921, 0.0], [3.066, -1.804, 36.874]], "species": ["Al", "Al", "Al", "Al", "Al", "Al", "Al", "Al", "Al", "Al", "Ti", "Ti", "Ti", "Ti", "Ti", "Ti", "Ti", "Ti", "Ti", "Ti", "Si", "Ge", "Si", "Si", "Ge", "Si", "Ge", "Ge", "Ge", "Ti", "Si", "Si", "Si", "Si", "Si", "Ge", "Ge", "Ge", "Ge", "Ge", "Si", "Si", "Si", "Si", "Si", "Ge", "Ge", "Ge", "Ge", "Ge", "Si", "Si", "Si", "Si", "Si", "Ge", "Ge", "Ge", "Ge", "Ge", "Si", "Si", "Si", "Si", "Si", "Ge", "Ge", "Ge", "Ge", "Ge", "Si", "Si", "Si", "Si", "Si", "Ge", "Ge", "Ge", "Ge", "Ge", "Si", "Si", "Si", "Si", "Si", "Ge", "Ge", "Ge", "Ge", "Ge", "Si", "Si", "Si", "Si", "Si", "Ti", "Ge", "Ge", "Ge", "Ge", "Ge", "Si", "Si", "Si", "Si", "Ti", "Ti", "Ti", "Ti", "Ti", "Ti", "Ti", "Ti", "Ti", "Ti", "Al", "Al", "Al", "Al", "Al", "Al", "Al", "Al", "Al", "Al", "Ti", "Ti", "Ti", "Ti", "Ti", "Ti", "Ti", "Ti", "Ti", "Ti", "Al", "Al", "Al", "Al", "Al", "Al", "Al", "Al", "Al", "Al", "Ti", "Ti", "Ti", "Ti", "Ti", "Ti", "Ti", "Ti", "Ti", "Ti"], "cartesian_positions_angstrom": [[0.725, 3.808, -15.002], [-2.049, 4.199, -14.994], [-2.436, 1.462, -14.968], [-4.799, 4.602, -14.967], [-1.625, 6.981, -14.976], [1.122, 6.58, -14.971], [0.314, 1.068, -14.964], [-4.381, 7.354, -14.974], [-3.984, 10.102, -14.956], [-1.249, 9.714, -14.947], [-0.464, 5.356, -12.998], [-3.203, 5.759, -12.956], [-0.869, 2.656, -12.938], [-3.606, 3.056, -12.85], [2.277, 4.971, -12.895], [-5.958, 6.187, -12.862], [2.668, 7.731, -12.836], [-2.805, 8.522, -12.876], [-6.375, 3.476, -12.814], [-0.046, 8.159, -12.814], [-2.36, 1.583, -11.089], [-1.539, 6.77, -11.109], [1.072, 6.488, -11.092], [-1.305, 9.742, -11.066], [0.571, 3.878, -11.028], [0.21, 1.206, -10.993], [-4.589, 4.632, -10.924], [-4.002, 10.095, -10.863], [-4.242, 7.355, -10.912], [-1.952, 4.148, -10.466], [-6.076, 5.615, -9.232], [-2.72, 6.246, -9.123], [2.156, 6.001, -9.072], [-2.729, 1.948, -8.791], [-1.191, 9.784, -8.752], [-5.892, 7.777, -7.841], [-1.97, 4.048, -7.733], [-5.852, 3.897, -7.59], [1.989, 7.864, -7.572], [-1.966, 7.868, -7.557], [0.012, 7.79, -6.206], [-3.882, 3.965, -6.244], [-3.984, 7.858, -6.274], [0.031, -0.002, -6.221], [0.017, 3.926, -6.332], [-3.921, 1.96, -4.852], [-3.921, 5.881, -4.852], [-3.921, 9.802, -4.852], [0.0, 1.96, -4.852], [0.0, 5.881, -4.852], [1.96, 5.881, -3.465], [-1.96, 1.96, -3.465], [-1.96, 5.881, -3.465], [-1.96, 9.802, -3.465], [-5.881, 5.881, -3.465], [1.96, 7.841, -2.079], [-1.96, 3.921, -2.079], [-1.96, 7.841, -2.079], [-5.881, 3.921, -2.079], [1.96, 3.921, -2.079], [-3.921, 7.841, -0.693], [0.0, 0.0, -0.693], [0.0, 3.921, -0.693], [0.0, 7.841, -0.693], [-3.921, 3.921, -0.693], [-3.921, 9.802, 0.693], [0.0, 1.96, 0.693], [0.0, 5.881, 0.693], [-3.921, 1.96, 0.693], [-3.921, 5.881, 0.693], [-1.96, 5.881, 2.079], [-1.96, 9.802, 2.079], [-5.881, 5.881, 2.079], [1.96, 5.881, 2.079], [-1.96, 1.96, 2.079], [-1.96, 7.841, 3.465], [-5.881, 3.921, 3.465], [1.96, 3.921, 3.465], [1.96, 7.841, 3.465], [-1.96, 3.921, 3.465], [0.0, 3.921, 4.852], [0.0, 7.841, 4.852], [-3.921, 3.921, 4.852], [-3.921, 7.841, 4.852], [0.0, 0.0, 4.852], [-0.008, 5.911, 6.192], [-3.974, 1.977, 6.302], [-3.935, 5.9, 6.243], [-3.925, 9.766, 6.267], [0.106, 1.913, 6.28], [-1.931, 6.454, 7.472], [1.901, 6.025, 7.6], [-2.117, 8.89, 7.706], [-1.932, 1.875, 7.599], [-5.759, 5.335, 7.755], [-4.599, 3.126, 8.935], [1.888, 7.883, 9.237], [-3.645, 8.522, 9.658], [1.448, 4.935, 9.617], [-7.022, 3.534, 9.685], [-1.904, 3.056, 9.62], [-1.535, 5.631, 9.657], [1.201, 2.401, 9.735], [-4.176, 5.795, 9.8], [-0.961, 8.445, 9.816], [-0.526, 1.255, 11.383], [0.27, 6.734, 11.372], [3.025, 6.329, 11.476], [-0.17, 3.996, 11.436], [-3.298, 1.66, 11.479], [-2.958, 4.382, 11.569], [-2.483, 7.104, 11.603], [-2.096, 9.872, 11.654], [-5.212, 7.477, 11.624], [-5.639, 4.746, 11.668], [1.818, 7.906, 13.554], [1.412, 5.18, 13.58], [-1.707, 2.796, 13.582], [-1.292, 5.539, 13.601], [-0.891, 8.27, 13.617], [-7.245, 3.603, 13.628], [0.989, 2.43, 13.612], [-3.68, 8.694, 13.64], [-4.44, 3.176, 13.647], [-4.056, 5.937, 13.669], [-2.482, 7.108, 15.683], [-2.881, 4.36, 15.686], [-3.271, 1.612, 15.68], [0.258, 6.718, 15.691], [-5.247, 7.521, 15.677], [-5.645, 4.769, 15.678], [-2.105, 9.856, 15.674], [-0.145, 3.984, 15.685], [-0.546, 1.244, 15.692], [2.983, 6.346, 15.68], [-0.927, 8.29, 17.756], [-1.317, 5.546, 17.763], [-1.713, 2.804, 17.762], [1.816, 7.9, 17.761], [-3.671, 8.682, 17.752], [-4.066, 5.94, 17.755], [-4.459, 3.194, 17.75], [1.427, 5.154, 17.764], [1.033, 2.415, 17.763], [-7.2, 3.588, 17.753], [-2.486, 7.114, 19.831], [-2.891, 4.367, 19.826], [-3.285, 1.627, 19.832], [0.258, 6.729, 19.841], [-5.234, 7.512, 19.841], [-5.638, 4.755, 19.831], [-2.103, 9.856, 19.826], [-0.146, 3.98, 19.844], [-0.546, 1.231, 19.83], [2.999, 6.335, 19.825]]}, "structure_relaxed_in_r2scan": {"lattice_angstrom": [[3.921, 7.841, 0.0], [-7.841, 3.921, 0.0], [3.064, -1.801, 36.794]], "species": ["Al", "Al", "Al", "Al", "Al", "Al", "Al", "Al", "Al", "Al", "Ti", "Ti", "Ti", "Ti", "Ti", "Ti", "Ti", "Ti", "Ti", "Ti", "Si", "Ge", "Si", "Si", "Ge", "Si", "Ge", "Ge", "Ge", "Ti", "Si", "Si", "Si", "Si", "Si", "Ge", "Ge", "Ge", "Ge", "Ge", "Si", "Si", "Si", "Si", "Si", "Ge", "Ge", "Ge", "Ge", "Ge", "Si", "Si", "Si", "Si", "Si", "Ge", "Ge", "Ge", "Ge", "Ge", "Si", "Si", "Si", "Si", "Si", "Ge", "Ge", "Ge", "Ge", "Ge", "Si", "Si", "Si", "Si", "Si", "Ge", "Ge", "Ge", "Ge", "Ge", "Si", "Si", "Si", "Si", "Si", "Ge", "Ge", "Ge", "Ge", "Ge", "Si", "Si", "Si", "Si", "Si", "Ti", "Ge", "Ge", "Ge", "Ge", "Ge", "Si", "Si", "Si", "Si", "Ti", "Ti", "Ti", "Ti", "Ti", "Ti", "Ti", "Ti", "Ti", "Ti", "Al", "Al", "Al", "Al", "Al", "Al", "Al", "Al", "Al", "Al", "Ti", "Ti", "Ti", "Ti", "Ti", "Ti", "Ti", "Ti", "Ti", "Ti", "Al", "Al", "Al", "Al", "Al", "Al", "Al", "Al", "Al", "Al", "Ti", "Ti", "Ti", "Ti", "Ti", "Ti", "Ti", "Ti", "Ti", "Ti"], "cartesian_positions_angstrom": [[0.724, 3.817, -14.983], [-2.055, 4.202, -14.97], [-2.446, 1.473, -14.972], [-4.798, 4.602, -14.961], [-1.636, 6.989, -14.973], [1.11, 6.586, -14.972], [0.311, 1.073, -14.966], [-4.383, 7.356, -14.964], [-3.988, 10.101, -14.958], [-1.253, 9.716, -14.948], [-0.464, 5.376, -12.994], [-3.208, 5.775, -12.958], [-0.865, 2.636, -12.938], [-3.607, 3.044, -12.834], [2.277, 4.999, -12.904], [-5.953, 6.186, -12.891], [2.648, 7.73, -12.867], [-2.821, 8.529, -12.865], [-6.385, 3.477, -12.838], [-0.054, 8.179, -12.832], [-2.362, 1.558, -11.079], [-1.523, 6.803, -11.104], [1.064, 6.512, -11.084], [-1.29, 9.75, -11.05], [0.564, 3.882, -11.043], [0.215, 1.172, -10.997], [-4.629, 4.625, -10.938], [-3.997, 10.124, -10.894], [-4.309, 7.357, -10.93], [-1.984, 4.146, -10.466], [-6.103, 5.628, -9.206], [-2.703, 6.209, -9.125], [2.15, 5.988, -9.071], [-2.702, 1.935, -8.766], [-1.182, 9.778, -8.732], [-5.889, 7.77, -7.821], [-1.943, 4.053, -7.733], [-5.855, 3.902, -7.578], [1.986, 7.845, -7.554], [-1.974, 7.852, -7.551], [0.005, 7.786, -6.202], [-3.873, 3.966, -6.246], [-3.977, 7.86, -6.255], [0.03, -0.006, -6.205], [0.025, 3.922, -6.308], [-3.921, 1.96, -4.852], [-3.921, 5.881, -4.852], [-3.921, 9.802, -4.852], [0.0, 1.96, -4.852], [0.0, 5.881, -4.852], [1.96, 5.881, -3.465], [-1.96, 1.96, -3.465], [-1.96, 5.881, -3.465], [-1.96, 9.802, -3.465], [-5.881, 5.881, -3.465], [1.96, 7.841, -2.079], [-1.96, 3.921, -2.079], [-1.96, 7.841, -2.079], [-5.881, 3.921, -2.079], [1.96, 3.921, -2.079], [-3.921, 7.841, -0.693], [0.0, 0.0, -0.693], [0.0, 3.921, -0.693], [0.0, 7.841, -0.693], [-3.921, 3.921, -0.693], [-3.921, 9.802, 0.693], [0.0, 1.96, 0.693], [0.0, 5.881, 0.693], [-3.921, 1.96, 0.693], [-3.921, 5.881, 0.693], [-1.96, 5.881, 2.079], [-1.96, 9.802, 2.079], [-5.881, 5.881, 2.079], [1.96, 5.881, 2.079], [-1.96, 1.96, 2.079], [-1.96, 7.841, 3.465], [-5.881, 3.921, 3.465], [1.96, 3.921, 3.465], [1.96, 7.841, 3.465], [-1.96, 3.921, 3.465], [0.0, 3.921, 4.852], [0.0, 7.841, 4.852], [-3.921, 3.921, 4.852], [-3.921, 7.841, 4.852], [0.0, 0.0, 4.852], [-0.004, 5.91, 6.188], [-3.994, 1.977, 6.326], [-3.955, 5.89, 6.238], [-3.912, 9.762, 6.268], [0.121, 1.916, 6.277], [-1.944, 6.423, 7.457], [1.916, 5.997, 7.594], [-2.12, 8.86, 7.686], [-1.915, 1.875, 7.602], [-5.772, 5.35, 7.777], [-4.584, 3.155, 8.966], [1.94, 7.872, 9.249], [-3.651, 8.53, 9.684], [1.433, 4.929, 9.627], [-7.047, 3.594, 9.656], [-1.887, 3.098, 9.616], [-1.511, 5.667, 9.663], [1.186, 2.399, 9.763], [-4.16, 5.831, 9.826], [-0.998, 8.452, 9.822], [-0.548, 1.268, 11.439], [0.288, 6.766, 11.378], [3.005, 6.342, 11.478], [-0.188, 4.013, 11.473], [-3.296, 1.67, 11.474], [-2.952, 4.389, 11.587], [-2.47, 7.109, 11.619], [-2.115, 9.891, 11.662], [-5.235, 7.49, 11.638], [-5.653, 4.757, 11.682], [1.806, 7.918, 13.575], [1.408, 5.194, 13.596], [-1.715, 2.809, 13.601], [-1.299, 5.552, 13.614], [-0.895, 8.282, 13.621], [-7.255, 3.608, 13.635], [0.986, 2.441, 13.625], [-3.69, 8.705, 13.637], [-4.451, 3.186, 13.645], [-4.059, 5.946, 13.664], [-2.488, 7.119, 15.67], [-2.89, 4.366, 15.678], [-3.279, 1.625, 15.676], [0.254, 6.735, 15.692], [-5.255, 7.529, 15.656], [-5.65, 4.774, 15.652], [-2.113, 9.864, 15.652], [-0.155, 4.001, 15.676], [-0.556, 1.252, 15.685], [2.974, 6.35, 15.678], [-0.935, 8.304, 17.727], [-1.327, 5.555, 17.734], [-1.72, 2.816, 17.734], [1.809, 7.908, 17.735], [-3.678, 8.687, 17.724], [-4.077, 5.949, 17.727], [-4.466, 3.206, 17.725], [1.42, 5.156, 17.737], [1.029, 2.424, 17.73], [-7.201, 3.595, 17.725], [-2.494, 7.125, 19.786], [-2.898, 4.379, 19.79], [-3.29, 1.632, 19.785], [0.248, 6.731, 19.782], [-5.242, 7.52, 19.806], [-5.649, 4.768, 19.797], [-2.106, 9.866, 19.782], [-0.152, 3.982, 19.806], [-0.553, 1.243, 19.767], [2.993, 6.344, 19.774]]}}, {"contact_face": "(100)", "contact_strains_percent": [-1.4, -3.5], "area_angstrom2": 61.5, "formula": "Al25Ge37Si37Ti29", "electron_barrier_eV": 0.32, "hole_barrier_eV": 0.71, "interface_energy_J_per_m2": 0.36, "rough_electron_barriers_at_the_semiconductors_upper_and_lower_faces_from_the_field_in_its_middle_eV": [0.59, 0.06], "k_mesh": [4, 4, 1], "largest_force_eV_per_angstrom": 0.103, "relaxation_settled": true, "thickest_mixed_layer_angstrom": 2.7, "contact_atoms": 54, "contact_atoms_over_3.6_angstrom_from_the_semiconductors": 28, "structure_from_the_learned_potential": {"lattice_angstrom": [[7.841, 0.0, 0.0], [0.0, 7.841, 0.0], [-0.0, -1.972, 39.104]], "species": ["Al", "Al", "Al", "Al", "Ti", "Ti", "Ti", "Ti", "Si", "Al", "Al", "Al", "Ti", "Ti", "Ti", "Ti", "Si", "Si", "Si", "Si", "Ti", "Ge", "Ge", "Ge", "Ge", "Si", "Si", "Si", "Si", "Ge", "Ge", "Ge", "Ge", "Si", "Si", "Si", "Si", "Ge", "Ge", "Ge", "Ge", "Si", "Si", "Si", "Si", "Ge", "Ge", "Ge", "Ge", "Si", "Si", "Si", "Si", "Ge", "Ge", "Ge", "Ge", "Si", "Si", "Si", "Si", "Ge", "Ge", "Ge", "Ge", "Si", "Si", "Si", "Si", "Ge", "Ge", "Ge", "Ge", "Si", "Si", "Si", "Si", "Ge", "Ge", "Ge", "Ge", "Si", "Si", "Si", "Si", "Ge", "Ge", "Ge", "Ti", "Ti", "Ti", "Ti", "Al", "Al", "Ge", "Ge", "Ti", "Ti", "Ti", "Ti", "Al", "Al", "Al", "Al", "Ti", "Al", "Ti", "Al", "Ti", "Al", "Ti", "Al", "Ti", "Al", "Ti", "Al", "Ti", "Al", "Ti", "Al", "Ti", "Al", "Ti", "Al", "Ti", "Al", "Ti", "Al"], "cartesian_positions_angstrom": [[3.937, 3.923, -15.59], [7.84, 3.923, -15.591], [3.924, 7.844, -15.475], [0.012, 7.844, -15.476], [5.889, 5.923, -15.54], [5.89, 1.926, -15.54], [1.969, 1.928, -15.534], [1.97, 5.921, -15.532], [5.887, 3.926, -13.814], [1.966, 3.923, -13.768], [1.966, 7.846, -13.506], [5.887, 7.842, -13.518], [4.063, 5.634, -13.293], [4.07, 2.215, -13.291], [7.707, 2.214, -13.288], [7.711, 5.632, -13.289], [0.016, 7.842, -11.941], [3.921, 7.842, -11.941], [3.16, 3.922, -11.539], [0.777, 3.922, -11.536], [5.892, 3.922, -11.188], [0.003, 1.883, -10.432], [3.924, 5.961, -10.43], [0.009, 5.96, -10.432], [3.922, 1.882, -10.43], [5.886, 5.849, -9.065], [5.882, 1.996, -9.062], [1.962, 1.932, -9.025], [1.965, 5.92, -9.024], [5.884, 7.842, -7.666], [1.961, 3.924, -7.666], [5.882, 3.922, -7.607], [1.962, 7.846, -7.601], [3.9, 3.922, -6.242], [3.93, 0.001, -6.244], [0.02, 3.922, -6.243], [-0.007, 0.001, -6.244], [3.921, 5.881, -4.852], [3.921, 1.96, -4.852], [0.0, 5.881, -4.852], [0.0, 1.96, -4.852], [5.881, 1.96, -3.465], [5.881, 5.881, -3.465], [1.96, 1.96, -3.465], [1.96, 5.881, -3.465], [5.881, 3.921, -2.079], [5.881, 0.0, -2.079], [1.96, 3.921, -2.079], [1.96, 0.0, -2.079], [0.0, 0.0, -0.693], [0.0, 3.921, -0.693], [3.921, 0.0, -0.693], [3.921, 3.921, -0.693], [0.0, 1.96, 0.693], [0.0, 5.881, 0.693], [3.921, 1.96, 0.693], [3.921, 5.881, 0.693], [1.96, 5.881, 2.079], [1.96, 1.96, 2.079], [5.881, 5.881, 2.079], [5.881, 1.96, 2.079], [1.96, 0.0, 3.465], [1.96, 3.921, 3.465], [5.881, 0.0, 3.465], [5.881, 3.921, 3.465], [3.921, 3.921, 4.852], [3.921, 0.0, 4.852], [7.841, 3.921, 4.852], [7.841, 0.0, 4.852], [3.92, 5.879, 6.273], [3.92, 1.959, 6.235], [7.841, 5.88, 6.235], [7.842, 1.959, 6.228], [5.885, 1.955, 7.617], [1.955, 1.958, 7.618], [5.909, 5.875, 7.655], [1.931, 5.879, 7.656], [5.977, 3.893, 9.032], [1.859, 3.896, 9.032], [1.86, 0.018, 9.032], [5.978, 0.014, 9.03], [3.917, 3.937, 10.266], [3.918, 7.816, 10.265], [7.838, 3.675, 10.579], [7.836, 0.228, 10.578], [0.004, 5.871, 11.574], [3.923, 1.954, 11.602], [3.924, 5.874, 11.674], [0.002, 0.148, 13.191], [0.001, 3.754, 13.192], [3.921, 0.044, 13.334], [3.922, 3.857, 13.334], [5.939, 5.871, 13.382], [1.903, 5.871, 13.382], [5.936, 1.952, 13.502], [1.906, 1.953, 13.505], [5.897, 3.923, 15.374], [5.898, 7.819, 15.374], [1.947, 7.819, 15.374], [1.947, 3.923, 15.375], [0.002, 5.87, 15.373], [3.922, 5.87, 15.381], [3.921, 1.95, 15.451], [0.002, 1.95, 15.491], [0.004, 7.822, 17.46], [1.965, 5.87, 17.424], [0.004, 3.92, 17.46], [1.964, 1.95, 17.441], [3.924, 7.831, 17.433], [5.882, 5.87, 17.422], [3.923, 3.911, 17.433], [5.883, 1.949, 17.44], [5.883, 7.828, 19.475], [0.005, 5.87, 19.477], [5.883, 3.914, 19.475], [0.006, 1.95, 19.479], [1.968, 7.829, 19.479], [3.924, 5.87, 19.466], [1.968, 3.913, 19.479], [3.924, 1.95, 19.472], [3.926, 7.823, 21.5], [5.886, 5.871, 21.52], [3.926, 3.921, 21.5], [5.887, 1.95, 21.517], [0.008, 7.823, 21.5], [1.967, 5.871, 21.531], [0.008, 3.921, 21.5], [1.967, 1.95, 21.537]]}, "structure_relaxed_in_r2scan": {"lattice_angstrom": [[7.841, 0.0, 0.0], [0.0, 7.841, 0.0], [-0.001, -1.972, 39.101]], "species": ["Al", "Al", "Al", "Al", "Ti", "Ti", "Ti", "Ti", "Si", "Al", "Al", "Al", "Ti", "Ti", "Ti", "Ti", "Si", "Si", "Si", "Si", "Ti", "Ge", "Ge", "Ge", "Ge", "Si", "Si", "Si", "Si", "Ge", "Ge", "Ge", "Ge", "Si", "Si", "Si", "Si", "Ge", "Ge", "Ge", "Ge", "Si", "Si", "Si", "Si", "Ge", "Ge", "Ge", "Ge", "Si", "Si", "Si", "Si", "Ge", "Ge", "Ge", "Ge", "Si", "Si", "Si", "Si", "Ge", "Ge", "Ge", "Ge", "Si", "Si", "Si", "Si", "Ge", "Ge", "Ge", "Ge", "Si", "Si", "Si", "Si", "Ge", "Ge", "Ge", "Ge", "Si", "Si", "Si", "Si", "Ge", "Ge", "Ge", "Ti", "Ti", "Ti", "Ti", "Al", "Al", "Ge", "Ge", "Ti", "Ti", "Ti", "Ti", "Al", "Al", "Al", "Al", "Ti", "Al", "Ti", "Al", "Ti", "Al", "Ti", "Al", "Ti", "Al", "Ti", "Al", "Ti", "Al", "Ti", "Al", "Ti", "Al", "Ti", "Al", "Ti", "Al", "Ti", "Al"], "cartesian_positions_angstrom": [[3.939, 3.923, -15.579], [7.831, 3.923, -15.577], [3.926, 7.844, -15.479], [0.002, 7.844, -15.479], [5.885, 5.921, -15.517], [5.885, 1.926, -15.517], [1.964, 1.93, -15.53], [1.964, 5.917, -15.53], [5.883, 3.923, -13.74], [1.964, 3.923, -13.731], [1.964, 7.844, -13.525], [5.885, 7.844, -13.552], [4.034, 5.636, -13.283], [4.034, 2.21, -13.284], [7.733, 2.212, -13.282], [7.733, 5.634, -13.282], [-0.012, 7.843, -12.008], [3.944, 7.843, -12.008], [3.151, 3.922, -11.517], [0.775, 3.922, -11.519], [5.881, 3.922, -11.084], [-0.006, 1.87, -10.458], [3.933, 5.975, -10.459], [-0.008, 5.973, -10.458], [3.932, 1.868, -10.458], [5.883, 5.875, -9.038], [5.884, 1.97, -9.038], [1.964, 1.931, -9.04], [1.963, 5.912, -9.042], [5.881, 7.843, -7.636], [1.961, 3.922, -7.682], [5.882, 3.922, -7.623], [1.962, 7.842, -7.621], [3.899, 3.921, -6.254], [3.916, 0.0, -6.239], [0.023, 3.921, -6.254], [0.005, 0.0, -6.24], [3.921, 5.881, -4.852], [3.921, 1.96, -4.852], [0.0, 5.881, -4.852], [0.0, 1.96, -4.852], [5.881, 1.96, -3.465], [5.881, 5.881, -3.465], [1.96, 1.96, -3.465], [1.96, 5.881, -3.465], [5.881, 3.921, -2.079], [5.881, 0.0, -2.079], [1.96, 3.921, -2.079], [1.96, 0.0, -2.079], [0.0, 0.0, -0.693], [0.0, 3.921, -0.693], [3.921, 0.0, -0.693], [3.921, 3.921, -0.693], [0.0, 1.96, 0.693], [0.0, 5.881, 0.693], [3.921, 1.96, 0.693], [3.921, 5.881, 0.693], [1.96, 5.881, 2.079], [1.96, 1.96, 2.079], [5.881, 5.881, 2.079], [5.881, 1.96, 2.079], [1.96, 0.0, 3.465], [1.96, 3.921, 3.465], [5.881, 0.0, 3.465], [5.881, 3.921, 3.465], [3.921, 3.921, 4.852], [3.921, 0.0, 4.852], [7.841, 3.921, 4.852], [7.841, 0.0, 4.852], [3.92, 5.88, 6.268], [3.92, 1.96, 6.236], [7.841, 5.88, 6.234], [7.841, 1.96, 6.233], [5.882, 1.957, 7.62], [1.958, 1.958, 7.62], [5.904, 5.878, 7.647], [1.936, 5.878, 7.647], [5.985, 3.902, 9.03], [1.854, 3.902, 9.031], [1.854, 0.012, 9.031], [5.985, 0.012, 9.03], [3.92, 3.931, 10.261], [3.919, 7.82, 10.261], [7.84, 3.67, 10.577], [7.84, 0.239, 10.578], [0.0, 5.874, 11.58], [3.922, 1.954, 11.621], [3.922, 5.875, 11.666], [0.001, 0.168, 13.191], [0.001, 3.737, 13.191], [3.921, 0.026, 13.337], [3.921, 3.88, 13.337], [5.956, 5.873, 13.412], [1.887, 5.873, 13.413], [5.949, 1.952, 13.476], [1.893, 1.953, 13.473], [5.894, 3.917, 15.38], [5.894, 7.828, 15.38], [1.95, 7.83, 15.378], [1.95, 3.916, 15.377], [0.002, 5.872, 15.383], [3.922, 5.873, 15.388], [3.921, 1.952, 15.457], [0.002, 1.952, 15.497], [0.002, 7.827, 17.473], [1.959, 5.872, 17.425], [0.003, 3.917, 17.473], [1.958, 1.952, 17.454], [3.922, 7.824, 17.447], [5.885, 5.872, 17.425], [3.922, 3.92, 17.447], [5.887, 1.952, 17.456], [5.879, 7.827, 19.486], [0.003, 5.872, 19.481], [5.879, 3.917, 19.485], [0.001, 1.952, 19.499], [1.967, 7.83, 19.484], [3.923, 5.872, 19.477], [1.967, 3.915, 19.484], [3.923, 1.952, 19.48], [3.927, 7.819, 21.503], [5.881, 5.872, 21.529], [3.927, 3.925, 21.504], [5.884, 1.951, 21.53], [-0.001, 7.811, 21.504], [1.965, 5.872, 21.534], [-0.001, 3.933, 21.505], [1.962, 1.951, 21.54]]}}, {"contact_face": "(001)", "contact_strains_percent": [-1.4, -1.4], "area_angstrom2": 61.5, "formula": "Al24Ge31Si34Ti35", "electron_barrier_eV": 0.48, "hole_barrier_eV": 0.56, "interface_energy_J_per_m2": 0.62, "rough_electron_barriers_at_the_semiconductors_upper_and_lower_faces_from_the_field_in_its_middle_eV": [0.25, 0.7], "depth_of_the_deepest_atom_whose_bonding_differs_from_the_bulks_angstrom": 4.1, "k_mesh": [4, 4, 1], "largest_force_eV_per_angstrom": 0.054, "relaxation_settled": true, "thickest_mixed_layer_angstrom": 0.7, "contact_atoms": 59, "contact_atoms_over_3.6_angstrom_from_the_semiconductors": 39, "structure_from_the_learned_potential": {"lattice_angstrom": [[7.841, 0.0, 0.0], [0.0, 7.841, 0.0], [3.919, 1.951, 37.136]], "species": ["Al", "Al", "Al", "Al", "Al", "Al", "Al", "Al", "Ti", "Ti", "Ti", "Ti", "Ti", "Ti", "Ti", "Ti", "Si", "Si", "Si", "Ge", "Ge", "Ge", "Si", "Ti", "Si", "Ge", "Ge", "Ge", "Ge", "Si", "Si", "Si", "Si", "Si", "Ge", "Ge", "Ge", "Ge", "Si", "Si", "Si", "Si", "Ge", "Ge", "Ge", "Ge", "Si", "Si", "Si", "Si", "Ge", "Ge", "Ge", "Ge", "Si", "Si", "Si", "Si", "Ge", "Ge", "Ge", "Ge", "Si", "Si", "Si", "Si", "Ge", "Ge", "Ge", "Ge", "Si", "Si", "Si", "Si", "Ge", "Ge", "Ge", "Ge", "Ti", "Ti", "Si", "Si", "Si", "Si", "Ti", "Ti", "Ti", "Ti", "Ti", "Ti", "Ti", "Ti", "Al", "Al", "Al", "Al", "Al", "Al", "Al", "Al", "Ti", "Ti", "Ti", "Ti", "Ti", "Ti", "Ti", "Ti", "Al", "Al", "Al", "Al", "Al", "Al", "Al", "Al", "Ti", "Ti", "Ti", "Ti", "Ti", "Ti", "Ti", "Ti"], "cartesian_positions_angstrom": [[5.87, 7.852, -14.304], [5.873, 3.918, -14.291], [0.016, 5.876, -14.284], [-0.001, 1.973, -14.282], [3.905, 1.971, -14.284], [3.887, 5.876, -14.278], [1.952, 7.832, -14.268], [1.952, 3.943, -14.239], [7.805, 7.821, -12.242], [3.929, 7.822, -12.234], [5.871, 1.965, -12.216], [5.873, 5.882, -12.279], [7.79, 3.948, -12.174], [3.963, 3.933, -12.176], [1.955, 2.035, -12.204], [1.948, 5.827, -12.046], [1.931, 7.896, -10.62], [7.659, 5.932, -10.343], [5.901, 3.838, -10.322], [7.811, 1.943, -10.352], [3.949, 1.928, -10.344], [4.095, 5.896, -10.263], [1.961, 1.995, -8.988], [5.893, 7.945, -10.048], [1.925, 5.79, -9.112], [5.887, 3.672, -7.73], [1.957, 7.793, -7.649], [1.958, 3.927, -7.587], [5.946, 6.061, -8.362], [5.877, 0.493, -7.514], [3.948, 3.904, -6.266], [3.955, 0.017, -6.254], [-0.026, 3.9, -6.26], [-0.041, 0.018, -6.256], [3.921, 5.881, -4.852], [3.921, 1.96, -4.852], [0.0, 5.881, -4.852], [0.0, 1.96, -4.852], [5.881, 1.96, -3.465], [5.881, 5.881, -3.465], [1.96, 1.96, -3.465], [1.96, 5.881, -3.465], [5.881, 3.921, -2.079], [5.881, 0.0, -2.079], [1.96, 3.921, -2.079], [1.96, 0.0, -2.079], [0.0, 0.0, -0.693], [0.0, 3.921, -0.693], [3.921, 0.0, -0.693], [3.921, 3.921, -0.693], [0.0, 1.96, 0.693], [0.0, 5.881, 0.693], [3.921, 1.96, 0.693], [3.921, 5.881, 0.693], [1.96, 5.881, 2.079], [1.96, 1.96, 2.079], [5.881, 5.881, 2.079], [5.881, 1.96, 2.079], [1.96, 0.0, 3.465], [1.96, 3.921, 3.465], [5.881, 0.0, 3.465], [5.881, 3.921, 3.465], [3.921, 3.921, 4.852], [3.921, 0.0, 4.852], [7.841, 3.921, 4.852], [7.841, 0.0, 4.852], [3.919, 5.88, 6.23], [3.921, 1.959, 6.268], [7.839, 5.88, 6.23], [7.842, 1.959, 6.268], [5.878, 5.877, 7.607], [1.958, 5.877, 7.607], [5.881, 1.96, 7.66], [1.96, 1.96, 7.66], [5.881, 4.056, 9.074], [5.872, 7.7, 9.071], [1.951, 7.7, 9.071], [1.96, 4.056, 9.074], [1.948, 1.956, 10.396], [5.869, 1.956, 10.396], [3.909, 0.035, 10.712], [7.829, 0.035, 10.712], [7.832, 3.881, 10.716], [3.911, 3.881, 10.716], [3.909, 5.879, 12.495], [7.83, 5.879, 12.495], [1.95, 3.932, 12.529], [3.91, 1.955, 12.493], [7.83, 1.955, 12.493], [1.949, 7.824, 12.53], [5.87, 3.932, 12.529], [5.869, 7.824, 12.531], [1.949, 5.877, 14.563], [5.869, 5.877, 14.563], [3.908, 7.84, 14.586], [3.909, 3.915, 14.585], [7.83, 3.915, 14.585], [7.83, 7.84, 14.586], [1.949, 1.957, 14.589], [5.87, 1.958, 14.589], [3.91, 1.956, 16.663], [1.95, 7.836, 16.647], [3.91, 5.876, 16.64], [1.95, 3.916, 16.647], [7.831, 1.956, 16.663], [5.871, 7.836, 16.644], [7.831, 5.876, 16.64], [5.871, 3.917, 16.646], [5.87, 1.958, 18.721], [3.908, 7.835, 18.717], [5.87, 5.875, 18.715], [3.91, 3.918, 18.72], [1.949, 1.956, 18.724], [7.832, 7.835, 18.718], [1.949, 5.876, 18.717], [7.83, 3.918, 18.721], [3.918, 1.952, 20.794], [1.95, 7.833, 20.788], [3.917, 5.879, 20.793], [1.951, 3.918, 20.787], [7.824, 1.952, 20.795], [5.872, 7.83, 20.777], [7.826, 5.879, 20.795], [5.871, 3.922, 20.796]]}, "structure_relaxed_in_r2scan": {"lattice_angstrom": [[7.841, 0.0, 0.0], [0.0, 7.841, 0.0], [3.929, 2.006, 37.101]], "species": ["Al", "Al", "Al", "Al", "Al", "Al", "Al", "Al", "Ti", "Ti", "Ti", "Ti", "Ti", "Ti", "Ti", "Ti", "Si", "Si", "Si", "Ge", "Ge", "Ge", "Si", "Ti", "Si", "Ge", "Ge", "Ge", "Ge", "Si", "Si", "Si", "Si", "Si", "Ge", "Ge", "Ge", "Ge", "Si", "Si", "Si", "Si", "Ge", "Ge", "Ge", "Ge", "Si", "Si", "Si", "Si", "Ge", "Ge", "Ge", "Ge", "Si", "Si", "Si", "Si", "Ge", "Ge", "Ge", "Ge", "Si", "Si", "Si", "Si", "Ge", "Ge", "Ge", "Ge", "Si", "Si", "Si", "Si", "Ge", "Ge", "Ge", "Ge", "Ti", "Ti", "Si", "Si", "Si", "Si", "Ti", "Ti", "Ti", "Ti", "Ti", "Ti", "Ti", "Ti", "Al", "Al", "Al", "Al", "Al", "Al", "Al", "Al", "Ti", "Ti", "Ti", "Ti", "Ti", "Ti", "Ti", "Ti", "Al", "Al", "Al", "Al", "Al", "Al", "Al", "Al", "Ti", "Ti", "Ti", "Ti", "Ti", "Ti", "Ti", "Ti"], "cartesian_positions_angstrom": [[5.862, 7.795, -14.321], [5.868, 3.868, -14.313], [0.009, 5.813, -14.305], [0.002, 1.927, -14.297], [3.885, 1.925, -14.299], [3.876, 5.814, -14.298], [1.94, 7.789, -14.276], [1.943, 3.878, -14.274], [7.802, 7.754, -12.293], [3.905, 7.761, -12.291], [5.864, 1.908, -12.243], [5.866, 5.832, -12.281], [7.75, 3.904, -12.174], [3.988, 3.886, -12.183], [1.948, 2.054, -12.149], [1.942, 5.696, -12.07], [1.915, 7.814, -10.757], [7.709, 5.904, -10.371], [5.888, 3.771, -10.342], [7.774, 1.84, -10.367], [3.969, 1.828, -10.359], [4.049, 5.87, -10.301], [1.953, 1.994, -9.033], [5.884, 7.879, -10.091], [1.915, 5.814, -9.062], [5.891, 3.687, -7.762], [1.951, 7.828, -7.624], [1.956, 3.91, -7.592], [5.999, 6.074, -8.39], [5.878, 0.519, -7.542], [3.951, 3.906, -6.274], [3.968, 0.022, -6.246], [-0.026, 3.897, -6.263], [-0.056, 0.025, -6.241], [3.921, 5.881, -4.852], [3.921, 1.96, -4.852], [0.0, 5.881, -4.852], [0.0, 1.96, -4.852], [5.881, 1.96, -3.465], [5.881, 5.881, -3.465], [1.96, 1.96, -3.465], [1.96, 5.881, -3.465], [5.881, 3.921, -2.079], [5.881, 0.0, -2.079], [1.96, 3.921, -2.079], [1.96, 0.0, -2.079], [0.0, 0.0, -0.693], [0.0, 3.921, -0.693], [3.921, 0.0, -0.693], [3.921, 3.921, -0.693], [0.0, 1.96, 0.693], [0.0, 5.881, 0.693], [3.921, 1.96, 0.693], [3.921, 5.881, 0.693], [1.96, 5.881, 2.079], [1.96, 1.96, 2.079], [5.881, 5.881, 2.079], [5.881, 1.96, 2.079], [1.96, 0.0, 3.465], [1.96, 3.921, 3.465], [5.881, 0.0, 3.465], [5.881, 3.921, 3.465], [3.921, 3.921, 4.852], [3.921, 0.0, 4.852], [7.841, 3.921, 4.852], [7.841, 0.0, 4.852], [3.919, 5.881, 6.234], [3.92, 1.96, 6.273], [7.839, 5.881, 6.234], [7.839, 1.96, 6.273], [5.879, 5.88, 7.613], [1.958, 5.88, 7.612], [5.879, 1.959, 7.662], [1.958, 1.959, 7.659], [5.876, 4.043, 9.084], [5.875, 7.716, 9.084], [1.954, 7.719, 9.079], [1.955, 4.041, 9.08], [1.953, 1.958, 10.432], [5.874, 1.959, 10.433], [3.911, 0.06, 10.708], [7.837, 0.06, 10.708], [7.837, 3.859, 10.709], [3.911, 3.858, 10.708], [3.912, 5.879, 12.482], [7.834, 5.879, 12.483], [1.953, 3.963, 12.55], [3.914, 1.958, 12.495], [7.832, 1.958, 12.495], [1.952, 7.796, 12.551], [5.873, 3.965, 12.542], [5.873, 7.793, 12.543], [1.952, 5.879, 14.568], [5.872, 5.879, 14.567], [3.914, 7.841, 14.577], [3.915, 3.917, 14.577], [7.83, 3.916, 14.577], [7.831, 7.841, 14.577], [1.952, 1.958, 14.568], [5.872, 1.958, 14.568], [3.914, 1.958, 16.637], [1.951, 7.837, 16.612], [3.911, 5.878, 16.602], [1.951, 3.92, 16.613], [7.831, 1.959, 16.635], [5.873, 7.836, 16.622], [7.833, 5.878, 16.6], [5.872, 3.92, 16.624], [5.873, 1.959, 18.689], [3.907, 7.836, 18.682], [5.873, 5.876, 18.675], [3.91, 3.921, 18.685], [1.95, 1.957, 18.689], [7.836, 7.836, 18.682], [1.951, 5.878, 18.683], [7.834, 3.921, 18.685], [3.921, 1.954, 20.76], [1.951, 7.838, 20.737], [3.917, 5.879, 20.744], [1.952, 3.918, 20.739], [7.821, 1.954, 20.764], [5.872, 7.823, 20.715], [7.828, 5.879, 20.751], [5.872, 3.933, 20.733]]}}], "notes_on_the_results": {"notes": ["at electron barriers under 0.13 eV the Fermi level is inside r²SCAN's own conduction band, whose electrons may hold the barrier up", "in 2 of its 4 cells the two crystals have mixed, so the interface isn't abrupt: the barrier there is that of the mixed layer found, and not of the contact's own crystal and face, and the interface energy includes the heat of that reaction, as far as this thin cell and short search let it go", "the search could add or remove atoms at the chemical potentials given, as if from a reservoir, and the interface energy includes what that gained; had the two crystals been their only source, with pure elements left over, the same cells would give 0.97 J/m², or less if those elements reacted in turn"]}, "run_times": ["structure search with the learned potential PET-MAD, 5 runs (88 to 155 atoms): 484 to 1,010 s each on 16 vCPUs (AMD EPYC).", "r²SCAN relaxation in our DFT code, 4 runs (88 to 155 atoms): 94 to 120 s each on 16 vCPUs (AMD EPYC, Intel Xeon).", "r²SCAN single point in our DFT code (88 atoms): 250 s on 16 vCPUs (AMD EPYC).", "r²SCAN single point in our DFT code, 3 runs (124 to 155 atoms): 99 to 219 s each on 16 vCPUs (AMD EPYC, Intel Xeon)."]}